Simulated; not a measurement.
{"formula": "C22H42", "space_group": "P-1", "property": "Bader charges", "method": {"name": "r²SCAN+rVV10, with Bader's analysis of the density", "program": "our DFT code", "known_error": "In our tests on over 100 crystals, our DFT code's and VASP's mean charges of an element differed by 0.01 e in the median, and by about 0.3 e at most, in perchlorates, where our DFT code's match a calculation with all the electrons."}, "notes": ["Sites are numbered by element in the order of the structure's list, and are given only where an element's atoms differ by 0.05 e or more.", "A Bader charge is not an oxidation state: in a salt it's usually smaller, and in an alloy it also counts how the atoms share the space.", "Our own script averages the atoms' charges, and gives any maximum of the density on a bond between two like atoms of a non-metal or metalloid to those atoms.", "The remaining notes are on the crystal's structure and ground state.", "In a crystal of molecules, the gap in r²SCAN+rVV10 was typically 35 to 45% narrower than by G₀W₀ in our tests."], "structure": {"cell": {"a": 6.072, "b": 8.08, "c": 10.425, "alpha": 87.68, "beta": 87.51, "gamma": 68.33}, "sites": [["C", "2i", 0.0145, 0.2264, 0.3003], ["C", "2i", 0.0152, 0.9213, 0.2514], ["C", "2i", 0.0448, 0.2811, 0.4161], ["C", "2i", 0.0817, 0.5512, 0.5119], ["C", "2i", 0.1389, 0.4709, 0.8109], ["C", "2i", 0.1695, 0.0346, 0.262], ["C", "2i", 0.1788, 0.6476, 0.7889], ["C", "2i", 0.1866, 0.709, 0.926], ["C", "2i", 0.3134, 0.0305, 0.1357], ["C", "2i", 0.3528, 0.9357, 0.3631], ["C", "2i", 0.4244, 0.617, 0.7262], ["H", "2i", 0.0378, 0.5022, 0.146], ["H", "2i", 0.064, 0.0923, 0.6546], ["H", "2i", 0.0351, 0.7089, 0.9856], ["H", "2i", 0.128, 0.0245, 0.8157], ["H", "2i", 0.1262, 0.7879, 0.22], ["H", "2i", 0.1531, 0.3969, 0.7242], ["H", "2i", 0.1394, 0.5895, 0.418], ["H", "2i", 0.1863, 0.1892, 0.4728], ["H", "2i", 0.2069, 0.0576, 0.0509], ["H", "2i", 0.2419, 0.4607, 0.5566], ["H", "2i", 0.2009, 0.8386, 0.9307], ["H", "2i", 0.2698, 0.9225, 0.4561], ["H", "2i", 0.2683, 0.3845, 0.8782], ["H", "2i", 0.3445, 0.6126, 0.9703], ["H", "2i", 0.4003, 0.1273, 0.1362], ["H", "2i", 0.4426, 0.5692, 0.6288], ["H", "2i", 0.4515, 0.8984, 0.1253], ["H", "2i", 0.4521, 0.8012, 0.3297], ["H", "2i", 0.4797, 0, 0.3763], ["H", "2i", 0.4582, 0.7409, 0.7211], ["H", "2i", 0.4364, 0.4801, 0.2167]], "relaxed_in": "r²SCAN+rVV10", "starting_structure": "a measured one from the Crystallography Open Database"}, "values": {"mean_charges_e": {"C": 0.0, "H": 0.0}, "charges_of_unlike_sites_e": {"C1": -0.05, "C2": -0.02, "C3": -0.09, "C4": 0.03, "C5": -0.01, "C6": 0.1, "C7": 0.09, "C8": -0.02, "C9": -0.02, "C10": -0.02, "C11": -0.02}, "mean_basin_volumes_Å3": {"C": 8.8, "H": 6.6}}, "ground_state": {"method": "r²SCAN+rVV10", "program": "our DFT code", "energy_above_hull_meV_per_atom": 84, "magnetic_order": "none"}, "notes_on_the_results": {"notes": ["The remaining notes are on the crystal's structure and ground state.", "Its volume ends 7% smaller than in the measured structure from which it began. The calculation leaves out thermal and zero-point expansion."]}, "run_times": {"this_property": ["Our DFT code, r²SCAN+rVV10 single point with Bader charges (64 atoms, 90 k-points): 28 s on 16 vCPUs (AMD EPYC)."]}}